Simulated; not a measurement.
{"formula": "Ba5Mg18Si13", "space_group": "P-62m", "property": "plasma frequency and Fermi velocity", "method": {"name": "r²SCAN", "program": "The DFT code and BoltzTraP2 26.3.1", "known_error": "In our tests on 28 metals, its plasma frequencies missed the measured ones by 13% in the median and were mostly too high, most of all in the magnets Fe and FeSn, at 1.7 and 2.6 times the measured."}, "notes": ["BoltzTraP2 interpolated the bands from 180 irreducible k-points. The sums over the Fermi surface are at 300 K, without spin–orbit coupling. The plasma frequency is Drude's, unscreened. All electrons are taken to have one mean free path λ, which isn't calculated. Correlations that make electrons heavier are left out."], "caution": "Some of these results are doubtful; see the notes after them.", "structure": {"cell": {"a": 14.515, "c": 4.489}, "sites": [["Ba", "2c", "1/3", "2/3", 0], ["Ba", "3g", 0.1802, 0, 0.5], ["Mg", "3f", 0.559, 0, 0], ["Mg", "3g", 0.7221, 0, 0.5], ["Mg", "6j", 0.1774, 0.8047, 0], ["Mg", "6k", 0.1218, 0.4837, 0.5], ["Si", "1a", 0, 0, 0], ["Si", "3f", 0.3717, 0, 0], ["Si", "3f", 0.8338, 0, 0], ["Si", "6k", 0.167, 0.6925, 0.5]], "relaxed_in": "r²SCAN", "starting_structure": "a calculated one from the Materials Project"}, "values": {"plasma_frequency_eV": 1.27, "rms_fermi_velocity_1e5_m_per_s": 3.55, "resistivity_times_mean_free_path_1e-16_ohm_m2": 115, "lowest_plasma_frequency_eV": 0.53, "highest_plasma_frequency_eV": 2.06, "resistivity_times_mean_free_path_along_best_axis_1e-16_ohm_m2": 44.7, "resistivity_times_mean_free_path_along_worst_axis_1e-16_ohm_m2": 526}, "ground_state": {"method": "r²SCAN", "program": "dft", "energy_above_hull_meV_per_atom": 3, "magnetic_order": "none"}, "notes_on_the_results": {"notes": ["The plasma frequency is 0.53 eV in the ab plane and 2.06 along c, with a root mean square of 1.27.", "The resistivity times λ is 526 × 10⁻¹⁶ Ω m² in the ab plane and 44.7 along c, with a harmonic mean of 115.", "Its free electrons move almost only along one direction. Such a metal often opens a gap by a Peierls distortion, which needs a larger cell or less symmetry than the relaxation allows."]}, "run_times": {"this_property": ["r²SCAN single point with band energies, 7 runs (36 atoms, 81 k-points): from 24 s (bands at 24 k-points) to 3.4 min (bands at 320 k-points) on 16 vCPUs (AMD EPYC), summing to 14 min.", "BoltzTraP2, band interpolation and Boltzmann transport, 4 runs (36 atoms): from 2 s (7 bands, 24 irreducible k-points) to 3 s (8 bands, 180 irreducible k-points) on 4 vCPUs (AMD EPYC), summing to 10 s.", "Together these used 3.7 vCPU-hours."]}}